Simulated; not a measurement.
{"formula": "LiGaO2", "space_group": "Pna2_1", "property": "an insulator's onset of absorption, refractive index and limiting solar efficiency", "method": {"name": "an absorption spectrum, starting from the crystal as relaxed in r²SCAN", "program": "dft", "settings": {"gap": "own", "wavelength": 589, "thickness": 500}, "run_in": "r²SCAN", "by_quantity": ["optical gap: r²SCAN with independent particles and r²SCAN's gap, where absorption reaches 1 per μm", "birefringence: r²SCAN with independent particles and r²SCAN's gap, at 589 nm; in size", "birefringence: r²SCAN with independent particles and r²SCAN's gap, at long wavelengths; in size", "electronic permittivity: r²SCAN with independent particles and r²SCAN's gap; a mean over directions", "refractive index: r²SCAN with independent particles and r²SCAN's gap, at 589 nm; a mean over directions", "refractive index: r²SCAN with independent particles and r²SCAN's gap, at long wavelengths; a mean over directions"], "in_general": "Direct transitions are summed as independent particles, usually on r²SCAN's bands, and all are moved by one shift, to the chosen method's least direct gap. Excitons, local fields, phonons and spin–orbit coupling are left out. Abbe numbers are typically a quarter too high, and absorption near the edge is often only half the measured. The DFT code gives the shifted dielectric function and the gap's transitions, from few k-points, since it interpolates by k·p theory. Our own scripts work out the absorption, indices, Kane energy and a film's limiting efficiency under NREL's ASTM G173 spectrum."}, "values": {"photon_energy_at_which_absorption_reaches_1_per_μm_in_eV": 4.03, "height_of_the_onset_of_absorption_above_the_band_gap_in_eV": 0.06, "Kane_energy_of_the_transition_across_the_least_direct_gap_in_eV": 2.56, "spread_of_the_onset_of_absorption_between_polarisations_in_eV": 0.1, "absorption_coefficient_at_589_nm_in_per_μm": 0, "limiting_solar_efficiency_of_a_film_500_nm_thick_in_%": 0.0, "refractive_index_at_589_nm": 1.81, "refractive_index_at_589_nm_if_that_lies_below_the_direct_gap": 1.81, "long-wave_refractive_index_by_independent_particles": 1.78, "electronic_permittivity_by_independent_particles": 3.17, "birefringence_at_589_nm": 0.015, "birefringence_at_589_nm_if_that_lies_below_the_direct_gap": 0.015, "long-wave_birefringence_by_independent_particles": 0.013, "Abbe_number": 29.6}, "structure": {"cell": {"a": 5.394, "b": 6.35, "c": 5.007}, "sites": [["Li", "4a", 0.0821, 0.1243, 0], ["Ga", "4a", 0.0828, 0.6261, -0.0042], ["O", "4a", 0.07, 0.6133, 0.6258], ["O", "4a", 0.0911, 0.1374, 0.6053]], "relaxed_in": "r²SCAN", "starting_structure": "a measured one from the Crystallography Open Database"}, "notes_on_the_results": {"notes": ["Optical spectrum by independent particles, in the DFT code with r²SCAN, without excitons, local fields, phonons or spin–orbit coupling. The least direct gap is the same as in r²SCAN, 3.97 eV. That is also its band gap.", "The transition across r²SCAN's least direct gap, at Γ, is allowed: its Kane energy 2|p|²/m is 2.56 eV, as a mean over polarisations (0.00 along a, 0.00 along b and 7.7 along c). Another strong one lies only 0.10 eV higher, and isn't counted.", "Averaged over polarisations, absorption reaches 1 per μm (10⁴ cm⁻¹) at 4.03 eV, which is 0.06 eV above the band gap of 3.97 eV, and 10 per μm at 4.68 eV. At 589 nm (2.10 eV) there is none.", "Some polarisation reaches 1 per μm at 3.98 eV, and at 4.09 eV all of them do, a spread of 0.10 eV. By axis, it is first reached at 4.06 eV along a, 4.09 eV along b and 3.98 eV along c.", "Up to 11 eV, the mean ε₂ has peaks of 2.3 at 7.2 eV and 3.0 at 9.9 eV.", "With the ions held, the mean permittivity is 3.17 in the static limit, for a long-wave index of 1.78 and a birefringence of 0.013. At 589 nm the mean refractive index is 1.81 (1.82 along a, 1.80 along b and 1.82 along c), with a birefringence of 0.015. The mean index rises by 0.0275 from 656 to 486 nm, for an Abbe number of 29.6.", "So wide a gap takes little sunlight: a film 500 nm thick would have a limiting efficiency of 0.0%."]}, "run_times": {"this_calculation": ["r²SCAN single point with independent-particle optics, 2 runs (16 atoms, 96 k-points): 12 s (1 k-point for the optics, 26 empty bands) and 10 min (41 empty bands) on 4 vCPUs (AMD EPYC)."]}}